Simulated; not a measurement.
{"title": "HF turning NH₂ into NH₃, with a second HF as the proton's relay, on GaN(10-10), with one NH₂ on each top Ga and one H on each top N", "sort": "an anion's removal by an acid", "process": "chemical etching, by neutral molecules or atoms in a vacuum, with no ions, light or solvent", "equation": "*Ga + *NH₂ + HF(g) + HF(g) → *Ga–F + HF(g) + NH₃(g)", "notation": "A star marks an atom that is bound to the rest of the solid, a dot a dangling bond, and (g) one molecule or atom in the gas.", "surface": "GaN(10-10), with one NH₂ on each top Ga and one H on each top N.", "molecules": ["HF, hydrogen fluoride"], "series": [{"series": "A molecule parts over two of the surface's atoms (the etchant: HF; the surface: GaN(10-10), with one NH₂ on each top Ga and one H on each top N; the atoms to which its halves are drawn: Ga and NH₂)", "what_changes": "the proton's relay", "here": "HF"}, {"series": "A molecule parts over two of the surface's atoms (the etchant: HF; the proton's relay: HF; the atoms to which its halves are drawn: a cation and NH₂)", "what_changes": "the surface and its site", "here": "GaN(10-10), with one NH₂ on each top Ga and one H on each top N; Ga and NH₂"}], "method": {"slab": "The slab was cut from the bulk crystal, with 4 bilayers and the same ending on its back. That and the lowest 2 bilayers are held. The best arrangements from annealing with the learned potential PET-MAD-S were at most 0.01 eV lower in DFT. For this record DFT relaxed all but the 72 held atoms of the slab's 144 (Ga₄₈N₆₀H₃₆), in a periodic cell of 10.85 by 10.35 Å at 118° (0.99 nm²) that is 30 Å high. The cell's sides and the held atoms' places were set beforehand, with our DFT code, another plane-wave PAW code.", "dft": "Plane-wave PAW DFT in VASP 6.6.1, with a cutoff of 500 eV, the Γ point alone, Gaussian smearing of 0.01 eV and a dipole correction. Each gas is one molecule in a box, at the same cutoff. The PAW datasets are VASP's F_GW_new, Ga_d, H_GW and N_GW_new, whose projectors are applied in real space on slabs. Structures were converged on r²SCAN+rVV10's own forces, to 0.03 eV/Å unless a doubt says otherwise, by our optimiser, in which a learned potential only chooses the next point. Each energy is then a single point from a fresh start, with its total moment held at a whole number. Where a closed shell on a slab had orbitals that polarise easily, or a narrow gap, a start with opposed moments was tried too, and a triplet if that won, if the gap was narrow or, in r²SCAN+rVV10, if one atom had filled and empty levels close together. A molecule with a small gap was tried at other total moments. Other methods began from r²SCAN+rVV10's moments, and on a slab kept an open shell's total. The lowest state is given, and that search can miss a lower one. The values in HSE06-D3(BJ), rev-vdW-DF2 and RPBE are such single points on r²SCAN+rVV10's structures, and not those methods' own minima or saddles. RPBE has no dispersion term, so can put a state that dispersion binds, as it does a large adsorbed molecule, far too high. Short launches in RPBE start each run, seed its spins, and print the charges of r²SCAN+rVV10's orbitals, which they then hold still. Their energies and forces, of which VASP can warn, aren't used. HSE06's exact exchange is on VASP's coarser grid (PRECFOCK = Fast), which by an estimate puts about 1% of such cases off by 0.02 to 0.05 eV, or over 10% of a small value.", "search": "Paths were searched with the potential PET-MAD (PET-MAD-S 1.6, learned from r²SCAN without spin), with D3(BJ) added. From 3 choices of reacting atoms it relaxed 179 poses with the bonds half made, tried to climb from 33 of them to saddles, and drove the bonds from 16 other starts, and found 11 paths, repeats included. The choices were of these sorts: over two bonded atoms; over two atoms that aren't bonded. 4 of the lowest paths were then tried in DFT. The record gives one that runs downhill from the gas if there is one, and otherwise the lowest, preferring those without side reactions. Each saddle has a negative curvature in DFT, and was followed down on both sides. A lower path, or another reaction altogether, may exist. Any barrier between the gas and the path's start wasn't searched for in DFT. Beside those counts, a second search from 40 new starts, with another learned potential, offered DFT one further path. The path that is given came from it. The lowest product was also sought by a second search, from new starts.", "zero_point_terms": "They are harmonic, from the vibrations of 12 atoms at and around the reacting bonds, with all the others held. DFT's are from central differences of 0.03 Å, which soften the turning of an X–H, so that a free H₂'s or HF's reads up to about 200i cm⁻¹. "}, "known_errors": ["This sort of step hasn't been checked against measurements. Where 17 saddles from the same search were set against experiments, mostly for small molecules on silicon and metals, r²SCAN+rVV10's energy from the gas was off by 0.38 eV on average (70% of their mean size), and too low in 16. These checks, and any counts of repeated searches, are from calculations in our DFT code, another code. The quickest 26 of 28 steps that were searched afresh in both codes had the same sort of outcome, though in one a search found only a part of the path. Their r²SCAN+rVV10 barriers and other energies differed by a mean 0.018 eV (under 2%), and by at most 0.05 eV but for two reaction energies (0.13 and 0.28 eV), whose searches probably found different products. The other 2 weren't compared.", "In a random 44 steps with a whole barrier, a harder search from another seed moved that by a mean 0.04 eV (3%), and lowered no highest saddle by over 0.05 eV, but in two it found only a barrier 0.3 or 0.5 eV (5 or 48%) higher. Of eight with a partial or stray path, it lowered one by 1.05 eV (75% of those barriers' mean). Of 11 with no barrier, it gave a saddle in one. ", "Energies are electronic ones, extrapolated to no smearing, with no zero-point, thermal or entropy terms and no spin–orbit coupling. They hold for this slab and coverage, and the slab's size wasn't varied for this case."], "doubts": ["Some of these results are doubtful; see the notes after them."], "reacting_bonds": {"mechanism_searched": "The molecule's F goes to Ga. Its H goes to NH₂, which leaves as NH₃. The proton goes by way of a second HF, which takes it and gives up one of its own.", "site_and_mechanism": "over two bonded atoms", "bonds_to_form": ["Ga85–F145", "F147–H146", "N97–H148"], "bonds_to_break": ["F145–H146", "F147–H148"], "bonds_free_to_break_or_stay": ["N97–Ga85"]}, "outcome": "One saddle was found on the path. The step's largest rise is from the path's start to the products apart.", "values": [{"quantity": "barrier, for a later part of the step", "definition": "The energy of the saddle less that of the path's start.", "eV": {"r²SCAN+rVV10": 0.9, "HSE06-D3(BJ)": 1.0, "rev-vdW-DF2": 0.98, "RPBE": 0.9}, "agreement": "The slab's 3 methods with dispersion span 0.10 eV, or 11% of r²SCAN+rVV10's value.", "zero_point_term_to_add_eV": {"r²SCAN+rVV10": 0.02}}, {"quantity": "saddle's energy from the gas, for a later part of the step", "definition": "The energy of the saddle less that of the reactants apart. It's negative where the saddle lies below the gas's level.", "eV": {"r²SCAN+rVV10": -1.34, "HSE06-D3(BJ)": -1.11, "rev-vdW-DF2": -1.14, "RPBE": -0.55}, "agreement": "The slab's 3 methods with dispersion agree on the sign, and span 0.23 eV, or 17% of r²SCAN+rVV10's value. RPBE, without dispersion, has the same sign as r²SCAN+rVV10.", "zero_point_term_to_add_eV": {"r²SCAN+rVV10": 0.21}}, {"quantity": "reverse barrier, for a part of the step", "definition": "The energy of the saddle less that of the path's end.", "eV": {"r²SCAN+rVV10": 0.57, "HSE06-D3(BJ)": 0.64, "rev-vdW-DF2": 0.58, "RPBE": 0.75}, "agreement": "The slab's 3 methods with dispersion span 0.07 eV, or 12% of r²SCAN+rVV10's value.", "zero_point_term_to_add_eV": {"r²SCAN+rVV10": 0.03}}, {"quantity": "largest rise", "definition": "Each method's own largest rise from one state to a later one, between the reactants and the products, among the states that it calculated. In r²SCAN+rVV10 it's from the path's start to the products apart.", "eV": {"r²SCAN+rVV10": 1.31, "HSE06-D3(BJ)": 1.27, "rev-vdW-DF2": 1.23, "RPBE": 0.9}, "agreement": "The slab's 3 methods with dispersion span 0.08 eV, or 6% of r²SCAN+rVV10's value.", "zero_point_term_to_add_eV": {"r²SCAN+rVV10": -0.17}}, {"quantity": "reaction energy", "definition": "The energy of the products apart less that of the reactants apart. It's negative where the step releases energy. The surface after was relaxed from this path's end, and may not be in its lowest form.", "eV": {"r²SCAN+rVV10": -0.93, "HSE06-D3(BJ)": -0.84, "rev-vdW-DF2": -0.89, "RPBE": -1.08}, "agreement": "The slab's 3 methods with dispersion agree on the sign, and span 0.09 eV, or 10% of r²SCAN+rVV10's value. RPBE, without dispersion, has the same sign as r²SCAN+rVV10.", "zero_point_term_to_add_eV": {"r²SCAN+rVV10": 0.02}}, {"quantity": "reaction energy before anything leaves", "definition": "The energy of the path's end less that of the reactants apart.", "eV": {"r²SCAN+rVV10": -1.92, "HSE06-D3(BJ)": -1.75, "rev-vdW-DF2": -1.73, "RPBE": -1.3}, "agreement": "The slab's 3 methods with dispersion agree on the sign, and span 0.19 eV, or 10% of r²SCAN+rVV10's value. RPBE, without dispersion, has the same sign as r²SCAN+rVV10.", "zero_point_term_to_add_eV": {"r²SCAN+rVV10": 0.18}}, {"quantity": "desorption energy of what leaves", "definition": "The energy of the products apart less that of the path's end. It includes the surface's relaxation afterwards, and no barrier to it was searched for.", "eV": {"r²SCAN+rVV10": 0.98, "HSE06-D3(BJ)": 0.91, "rev-vdW-DF2": 0.83, "RPBE": 0.22}, "agreement": "The slab's 3 methods with dispersion agree on the sign, and span 0.15 eV, or 15% of r²SCAN+rVV10's value. RPBE, without dispersion, has the same sign as r²SCAN+rVV10.", "zero_point_term_to_add_eV": {"r²SCAN+rVV10": -0.16}}], "notes": ["Where two minima follow each other on the path, the saddle between them wasn't located. They can differ in conformation or in bonding.", "A separate search over sites and conformers found no product of this equation alone that lies more than 0.05 eV below this path's.", "No rate is given, since the barrier or the vibrations that were calculated don't support one."], "states": {"about": "All of these are r²SCAN+rVV10's, unless a key names another method. An atom's number is its place in the cell, and a bonded neighbour is any atom within about 1.3 times the sum of the covalent radii, which at a saddle can be a mere contact. Energies count from the surface before the step, with any arriving gas far away. An imaginary wavenumber is from DFT's curvature along a direction that the optimiser's model gave, so its size is roughly a lower limit. Stiff vibrations are the harmonic ones above 1300 cm⁻¹, of the atoms around the reacting bonds alone. A slab's gap and edges are those of the whole thin slab at its k-points, surface states and underside included, so they aren't the material's own. Where a molecule has no bound empty level, its LUMO is a state of its box. The dipole is the whole cell's, and is positive where its positive end is on top. Bader's charges are from VASP's smooth valence density, in basins that critic2 found, and in tests lay up to 0.23 e from those of our DFT code (about 6% of Si's, and 10% of H's). ", "in_order": [{"state": "the surface before the step", "is": "a minimum", "lengths_Å": {"N97–Ga85": 1.89}, "stiff_vibrations_per_cm": [1574, 3341, 3394, 3513], "bonded_neighbours_Å": {"Ga85": "N97 1.89, N79 1.95, N81 1.96, N91 1.96", "N97": "H98 1.02, H99 1.02, Ga85 1.89"}, "bader_charges_e": {"Ga85": 1.64, "N97": -1.42}, "gap_eV": {"r²SCAN+rVV10": 2.56, "HSE06-D3(BJ)": 3.57}, "band_edges_from_the_vacuum_eV": {"r²SCAN+rVV10": {"highest_filled": -5.09, "lowest_empty": -2.53}, "HSE06-D3(BJ)": {"highest_filled": -5.73, "lowest_empty": -2.15}}, "dipole_e_Å": 0.3}, {"state": "the first arriving gas", "is": "a molecule of HF", "lengths_Å": {"F145–H146": 0.92}, "stiff_vibrations_per_cm": [4055], "bonded_neighbours_Å": {"F145": "H146 0.92", "H146": "F145 0.92"}, "bader_charges_e": {"F145": -0.77, "H146": 0.77}, "homo_lumo_gap_eV": {"r²SCAN+rVV10": 9.72, "HSE06-D3(BJ)": 10.73}}, {"state": "the second arriving gas", "is": "a molecule of HF", "lengths_Å": {"F147–H148": 0.92}, "stiff_vibrations_per_cm": [4055], "bonded_neighbours_Å": {"F147": "H148 0.92", "H148": "F147 0.92"}, "bader_charges_e": {"F147": -0.77, "H148": 0.77}, "homo_lumo_gap_eV": {"r²SCAN+rVV10": 9.72, "HSE06-D3(BJ)": 10.73}}, {"state": "the path's start", "is": "a minimum", "energy_eV": -2.25, "lengths_Å": {"Ga85–F145": 4.61, "F147–H146": 1.27, "N97–H148": 1.05, "F145–H146": 1.05, "F147–H148": 1.62, "N97–Ga85": 1.98}, "stiff_vibrations_per_cm": [1400, 1608, 1696, 1965, 2712, 2982, 3303, 3502], "bonded_neighbours_Å": {"Ga85": "N81 1.92, N79 1.93, N91 1.94, N97 1.98", "N97": "H98 1.02, H148 1.05, H99 1.06, Ga85 1.98", "F145": "H146 1.05", "H146": "F145 1.05", "F147": "none", "H148": "N97 1.05"}, "bader_charges_e": {"Ga85": 1.65, "N97": -1.41, "F145": -0.82, "H146": 0.75, "F147": -0.81, "H148": 0.56, "sum over the atoms from the gas": -0.32}, "gap_eV": {"r²SCAN+rVV10": 2.58, "HSE06-D3(BJ)": 3.59}, "dipole_e_Å": -0.03}, {"state": "intermediate 1", "is": "a minimum", "energy_eV": -1.36, "lengths_Å": {"Ga85–F145": 2.12, "F147–H146": 0.99, "N97–H148": 1.02, "F145–H146": 1.39, "F147–H148": 2.27, "N97–Ga85": 2.16}}, {"state": "the saddle", "is": "a saddle", "energy_eV": -1.34, "lengths_Å": {"Ga85–F145": 1.95, "F147–H146": 0.97, "N97–H148": 1.02, "F145–H146": 1.44, "F147–H148": 2.3, "N97–Ga85": 2.42}, "angles_deg": {"H146–F145–Ga85": 133, "N97–Ga85–F145": 68, "F145–H146–F147": 174, "H148–F147–H146": 65, "F147–H148–N97": 137, "Ga85–N97–H148": 115}, "stiff_vibrations_per_cm": [1650, 1666, 3094, 3331, 3391, 3454, 3526], "bonded_neighbours_Å": {"Ga85": "F145 1.95, N91 1.96, N81 1.96, N79 1.98, N97 2.42", "N97": "H148 1.02, H98 1.02, H99 1.02, Ga85 2.42", "F145": "Ga85 1.95", "H146": "F147 0.97", "F147": "H146 0.97", "H148": "N97 1.02"}, "bader_charges_e": {"Ga85": 1.75, "N97": -1.29, "F145": -0.79, "H146": 0.78, "F147": -0.82, "H148": 0.44}, "gap_eV": {"r²SCAN+rVV10": 2.55, "HSE06-D3(BJ)": 3.56}, "dipole_e_Å": 0.14}, {"state": "intermediate 2", "is": "a minimum", "energy_eV": -1.87, "lengths_Å": {"Ga85–F145": 1.86, "F147–H146": 0.95, "N97–H148": 1.02, "F145–H146": 1.58, "F147–H148": 2.33, "N97–Ga85": 3.71}}, {"state": "the path's end", "is": "a minimum", "energy_eV": -1.92, "lengths_Å": {"Ga85–F145": 1.86, "F147–H146": 0.95, "N97–H148": 1.02, "F145–H146": 1.52, "F147–H148": 2.14, "N97–Ga85": 3.74}, "stiff_vibrations_per_cm": [1643, 1674, 3320, 3357, 3395, 3509, 3540], "bonded_neighbours_Å": {"Ga85": "F145 1.86, N79 1.91, N81 1.92, N91 1.92", "N97": "H148 1.02, H98 1.02, H99 1.02", "F145": "Ga85 1.86", "H146": "F147 0.95", "F147": "H146 0.95", "H148": "N97 1.02"}, "bader_charges_e": {"Ga85": 1.73, "N97": -1.3, "F145": -0.78, "H146": 0.79, "F147": -0.82, "H148": 0.45}, "gap_eV": {"r²SCAN+rVV10": 2.57, "HSE06-D3(BJ)": 3.58}, "dipole_e_Å": -0.07}, {"state": "the surface after the step", "is": "a minimum", "lengths_Å": {"Ga85–F145": 1.82}, "stiff_vibrations_per_cm": [3336], "bonded_neighbours_Å": {"Ga85": "F145 1.82, N79 1.92, N81 1.92, N91 1.93", "F145": "Ga85 1.82"}, "bader_charges_e": {"Ga85": 1.73, "F145": -0.77}, "gap_eV": {"r²SCAN+rVV10": 2.56, "HSE06-D3(BJ)": 3.58}, "band_edges_from_the_vacuum_eV": {"r²SCAN+rVV10": {"highest_filled": -5.39, "lowest_empty": -2.83}, "HSE06-D3(BJ)": {"highest_filled": -6.05, "lowest_empty": -2.48}}, "dipole_e_Å": 0.14}, {"state": "the first leaving gas", "is": "a molecule of HF", "lengths_Å": {"F147–H146": 0.92}, "stiff_vibrations_per_cm": [4046], "bonded_neighbours_Å": {"H146": "F147 0.92", "F147": "H146 0.92"}, "bader_charges_e": {"H146": 0.75, "F147": -0.75}, "homo_lumo_gap_eV": {"r²SCAN+rVV10": 9.72, "HSE06-D3(BJ)": 10.73}}, {"state": "the second leaving gas", "is": "a molecule of NH₃", "lengths_Å": {"N97–H148": 1.01}, "stiff_vibrations_per_cm": [1662, 1666, 3449, 3570, 3573], "bonded_neighbours_Å": {"N97": "H98 1.01, H148 1.01, H99 1.01", "H148": "N97 1.01"}, "bader_charges_e": {"N97": -1.23, "H148": 0.41}, "homo_lumo_gap_eV": {"r²SCAN+rVV10": 6.21, "HSE06-D3(BJ)": 6.76}}]}, "structures": {"about": "Positions in Å of the reacting groups and the atoms that hold them, with the vacuum along +z. The minima and saddles are r²SCAN+rVV10's. The slab is periodic in its plane, so two bonded atoms may be printed a cell apart.", "the path's start": "N79 -3.41 6.26 16.66; N81 -0.61 7.76 16.66; Ga85 -2.32 7.59 17.53; N91 -3.24 9.30 17.47; N97 -2.32 7.25 19.47; H98 -2.17 8.10 20.00; H99 -3.29 6.86 19.66; F145 -2.65 3.85 20.20; H146 -1.79 4.44 20.26; F147 -0.78 5.22 20.20; H148 -1.65 6.52 19.82", "the saddle": "N79 -3.38 6.29 16.67; N81 -0.63 7.76 16.72; Ga85 -2.32 7.59 17.70; N91 -3.26 9.28 17.40; N97 -2.56 8.48 19.95; H98 -2.79 9.45 20.13; H99 -3.39 7.91 20.15; F145 -1.94 6.23 19.06; H146 -1.17 6.24 20.28; F147 -0.60 6.31 21.05; H148 -1.84 8.19 20.61", "the path's end": "N79 -3.42 6.25 16.63; N81 -0.59 7.78 16.62; Ga85 -2.31 7.56 17.46; N91 -3.22 9.26 17.50; N97 -4.36 8.68 20.38; H98 -3.89 9.50 20.76; H99 -5.35 8.90 20.40; F145 -1.87 6.94 19.15; H146 -2.37 6.65 20.56; F147 -2.70 6.42 21.43; H148 -4.18 7.92 21.03"}, "notes_on_the_results": {"doubts": ["F145–H146 parted between the path's start and intermediate 1, where no saddle was located, so the saddles given are those of other parts of the step.", "Intermediate 1 lies 0.89 eV above the path's start. No path up to it was converged, so a higher saddle may lie there.", "At the path's start F147–H148 parted already. No saddle was located for that, and one may lie higher."]}, "run_times": ["search for the step's paths with the learned potential PET-MAD and D3(BJ) (148 atoms): 8,970 s on 16 vCPUs (AMD EPYC).", "starts for a second search with the learned potential PET-MAD and D3(BJ) (148 atoms): 519 s on 8 vCPUs (AMD EPYC).", "searches for saddles and their ends with a learned potential, and not DFT (148 atoms): 124 s on one shared H100.", "single points on a second search's paths with the learned potential PET-MAD and D3(BJ) (148 atoms): 202 s on 4 vCPUs (AMD EPYC).", "r²SCAN+rVV10 relaxation in VASP, with the learned potential PET-MAD choosing the steps, 10 runs (142 to 144 atoms): 566 to 1,765 s each on 32 vCPUs (AMD EPYC, Intel Xeon).", "r²SCAN+rVV10 single point in VASP, after a rough start in RPBE, 15 runs (142 to 148 atoms): 313 to 695 s each on 32 vCPUs (AMD EPYC, Intel Xeon).", "r²SCAN+rVV10 relaxation of a molecule in VASP, with the learned potential PET-MAD choosing the steps, 4 runs (2 to 4 atoms): 70 to 112 s each on 8 vCPUs (AMD EPYC).", "r²SCAN+rVV10 single point of a molecule in VASP, after a rough start in RPBE, 4 runs (2 to 4 atoms): 94 to 98 s each on 8 vCPUs (AMD EPYC, Intel Xeon).", "r²SCAN+rVV10 search for saddles and their ends in VASP, with the learned potential PET-MAD choosing the steps (148 atoms): 16,575 s on 32 vCPUs (AMD EPYC).", "search for the lowest product with the learned potential PET-MAD and D3(BJ), 2 runs (146 to 148 atoms): 410 to 474 s each on 16 vCPUs (AMD EPYC).", "first guesses at the step's saddles with the learned potential PET-MAD and D3(BJ) (146 atoms): 512 s on 16 vCPUs (AMD EPYC).", "relaxations with a learned potential, and not DFT (142 atoms): 20 s on one shared H100.", "checks of the proposed structures with the learned potential PET-MAD and D3(BJ) (146 atoms): 29 s on 8 vCPUs (AMD EPYC).", "relaxations with the learned potential PET-MAD and D3(BJ) (142 atoms): 47 s on 8 vCPUs (Intel Xeon).", "rev-vdW-DF2 single point of a molecule in VASP, after a rough start in RPBE, 3 runs (2 to 4 atoms): 29 to 35 s each on 8 vCPUs (AMD EPYC).", "RPBE single point of a molecule in VASP, after a rough start in RPBE, 3 runs (2 to 4 atoms): 15 to 20 s each on 8 vCPUs (AMD EPYC).", "HSE06-D3(BJ) single point of a molecule in VASP, after a rough start in RPBE, 3 runs (2 to 4 atoms): 25 to 30 s each on 8 vCPUs (AMD EPYC).", "rev-vdW-DF2 single point in VASP, after a rough start in RPBE, 5 runs (142 to 148 atoms): 335 to 536 s each on 16 vCPUs (AMD EPYC, Intel Xeon).", "RPBE single point in VASP, after a rough start in RPBE, 5 runs (142 to 148 atoms): 278 to 504 s each on 16 vCPUs (AMD EPYC, Intel Xeon).", "HSE06-D3(BJ) single point in VASP, after a rough start in RPBE, 5 runs (142 to 148 atoms): 553 to 1,111 s each on 32 vCPUs (AMD EPYC, Intel Xeon).", "r²SCAN+rVV10 force constants by finite differences in VASP, 5 runs (142 to 148 atoms): 5,580 to 13,741 s each on 32 vCPUs (AMD EPYC, Intel Xeon).", "r²SCAN+rVV10 force constants by finite differences in VASP, 3 runs (2 to 4 atoms): 234 to 404 s each on 8 vCPUs (AMD EPYC)."]}